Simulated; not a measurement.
{"formula": "CaPbBr4", "space_group": "P2/m", "property": "refractive index and optical absorption", "method": {"name": "r²SCAN+rVV10 by independent particles, moved to HSE06's gap, without excitons, local fields, phonons or spin–orbit coupling", "program": "dft", "known_error": "In our tests on 54 crystals with direct gaps over 1.2 eV, it missed the refractive index measured below the gap by 3% on average, while Abbe numbers were about a quarter too high, and absorption near the edge was often only half the measured."}, "notes": ["Local fields would lower the index and the absorption most for light polarised perpendicular to its layers. In our tests on four layered semiconductors, that index less the one within the layers was 0.2 to 0.6 too high, so a large birefringence may be half the real one, and a small one many times too small or of the wrong sign. If p, d or f levels of Pb form a band edge, spin–orbit coupling mixes them, which can shrink the spread between polarisations.", "The onsets share the error of HSE06's gap. In our tests on ten halides of Tl or Pb, HSE06 without spin–orbit coupling missed the measured gap by 0.3 eV on average, either way.", "In our tests on five halides of Tl or Pb, HSE06's gap with the coupling was 0.4 to 1.0 eV narrower than the measured one.", "Coordinates of k are in the reciprocal axes of the conventional cell.", "The remaining notes are on the crystal's structure and ground state.", "Without spin–orbit coupling, the gap in r²SCAN+rVV10 of a halide of Tl or Pb is typically about 10% too narrow.", "With spin–orbit coupling a gap in r²SCAN+rVV10 is usually too narrow, so it needn't be nearer the real one than the gap without."], "caution": "Some of these results are doubtful; see the notes after them.", "structure": {"cell": {"a": 6.248, "b": 4.288, "c": 7.541, "beta": 90.71}, "sites": [["Ca", "1a", 0, 0, 0], ["Pb", "1f", 0, 0.5, 0.5], ["Br", "2m", 0.2626, 0, 0.3202], ["Br", "2n", 0.251, 0.5, 0.8462]], "relaxed_in": "r²SCAN+rVV10", "starting_structure": "a calculated one from the Open Quantum Materials Database"}, "values": {"refractive_index_at_long_wavelengths": 2.0, "electronic_permittivity": 4.0, "refractive_index_at_589_nm": 2.07, "refractive_index_at_589_nm_by_polarisation": {"nearly perpendicular to the bc plane": 2.01, "along b": 2.09, "at 6° from c": 2.11}, "birefringence_at_long_wavelengths": 0.089, "birefringence_at_589_nm": 0.1, "abbe_number": 20, "onset_of_direct_absorption_at_1_per_μm_eV": 4.41, "onset_above_band_gap_eV": 0.28, "onset_of_direct_absorption_at_10_per_μm_eV": 4.77, "direct_absorption_at_589_nm_per_μm": 0, "efficiency_of_an_ideal_solar_cell_0.5_μm_thick_by_direct_absorption_percent": 0.0}, "ground_state": {"method": "r²SCAN+rVV10", "program": "dft", "energy_above_hull_meV_per_atom": 20, "magnetic_order": "none"}, "notes_on_the_results": {"notes": ["Every transition is moved up by 0.46 eV, which makes the least direct gap 4.38 eV, as in HSE06. The band gap in HSE06 is 4.13 eV, and without phonons nothing is absorbed between the two.", "The transition across r²SCAN+rVV10's least direct gap, at the zone-boundary point k = (0, 0, 0.5), is allowed: its Kane energy 2|p|²/m is 1.89 eV, as a mean over polarisations.", "Some polarisation reaches 1 per μm at 4.38 eV, and at 4.73 eV all of them do, a spread of 0.35 eV. The first polarisation lies at 30° from c and the last along b, 90° apart.", "Up to 11 eV, the mean ε₂, smoothed by 0.1 eV, has peaks of 8.6 at 5.9 eV and 3.4 at 8.4 eV.", "Spin–orbit coupling, which is left out, narrows the least direct gap by 0.71 eV, and may move the onsets by as much."]}, "run_times": {"this_property": ["HSE06 single point with band energies (6 atoms, 45 k-points, bands at 8 k-points): 16 s on 16 vCPUs (Intel Xeon).", "r²SCAN+rVV10 single point with independent-particle optics (6 atoms, 90 k-points, 45-point k-mesh for the optics, 67 bands, k·p interpolation between the k-points): 41 s on 4 vCPUs (Intel Xeon).", "r²SCAN+rVV10 single point with independent-particle optics (6 atoms, 90 k-points, 1 k-point for the optics, 22 empty bands): 24 s on 4 vCPUs (Intel Xeon).", "Together these used 8.6 vCPU-minutes."]}}